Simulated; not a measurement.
{"material": "Yb₃Ge₅ on InGaP₂(001)", "family": "semiconductors under one contact", "design": {"semiconductor": "InGaP2", "face": "(001)", "contact": "Yb3Ge5"}, "name": "Yb₃Ge₅ on InGaP₂(001)", "semiconductor": "InGaP2", "semiconductor_face": "(001)", "contact": "Yb3Ge5", "contact_structure": "AlB₂ type with ordered vacancies", "contact_space_group": "P-62m", "spin": "none, so any magnetic order is left out", "terminating_element": null, "segregated_element": null, "method": "Periodic cells of alternating semiconductor and contact, each with two interfaces and its own orientation of the contact, which takes the strain. The learned potential PET-MAD chose each cell's endings and arrangement. Our DFT code then relaxed all but the semiconductor's middle in r²SCAN (PAW, 480 eV). A barrier joins r²SCAN's Fermi level to the bulk's HSE06 band edges through the electrostatic potential in that middle, with spin–orbit coupling in the valence edge. It and the interface energy are means of the cell's two interfaces. The interface energy is against the bulk semiconductor and the strained contact, whose strain energy is r²SCAN's, at the chemical potentials given, which are in the middle of any range that is left free, and against the pure element for any added atoms. What any stress in that crystal adds to their difference is taken out. The comparison with measurements doesn't test that strain energy. The interface energy with no reservoir has each cell at the potentials that favour it least, of those that the two crystals allow with the difference between the two mixed elements held as given. A relaxation has settled once its forces are under 0.12 eV/Å and the next step promises under 0.03 eV, or once they are under 0.35 eV/Å and two steps have gained under 0.03 eV.", "check_against_measurements": {"summary": "The calculated electron barriers were compared with 84 published values, for cleanly laid metals and a few silicides on 16 semiconductors, and their difference between two semiconductors under one contact was 0.42 eV off (root mean square), or 0.38 eV without two partly finished cases. Diamond, SiC, GaN and ZnO were then set aside, as their barriers had been 0.6 to 1.2 eV off in separate checks of changing the contact, and on the other eleven it was 0.30 eV off, against 0.58 eV for predicting none, with barriers that were 0.16 eV too low on average, and nearly 0.4 eV on ZnS, ZnTe and CdTe. The difference between two contacts on one III–V crystal was worse than predicting none, and so was that between two nitrides or other such compounds on Si or Ge. On Ge, counting a later comparison, six of the seven contacts that were calculated under 0.35 eV measure 0.49 to 0.60. The ordered alloys, InAs, GaSb, AlSb, AlP, BP, BAs, BeTe, CdSe, the polar faces of CdS, compound contacts on any of these but Si and Ge, hole barriers, interface energies and the effect of changing the face are unchecked.", "properties": {"electron barrier": {"bar": "missed, with an error in a change of 0.42 eV, against a bar of 0.40 and 1.50 for predicting no change, once two partly finished cases are counted", "least_change_taken_as_resolved": "0.45 eV"}}, "failed": {"a barrier's change between two contacts on one III–V crystal": "an error in a change of 0.22 eV, against a bar of 0.40 and 0.17 for predicting no change", "a barrier's change between two nitrides or other such compounds on Si or Ge": "an error in a change of 0.36 eV, against a bar of 0.40 and 0.26 for predicting no change"}}, "notes": ["every interface is clean and at 0 K; the search lets the outer 3 to 4 Å of each crystal mix, which for a reactive metal can take up most or all of the contact, as that may be only 11 Å thick", "the search is short and can miss the lowest arrangement, and the barriers have no image lowering or band bending", "the k-mesh is shifted to leave out the zone's centre, so states at a band's very edge aren't sampled; a negative barrier means that the Fermi level lies in the band, and its size is rough", "VASP supplied the band edges' small steps from the k-mesh to the true extrema, and the spin–orbit shift", "the two mixed elements' chemical potentials differ as the energies of formation of InP and GaP do, or as nearly as the contact allows", "InGaP₂ is an ordered crystal, which stands for the alloy with equal parts"], "caution": "Some of these results are doubtful; see the notes after them.", "electron_barrier_eV": 0.27, "hole_barrier_eV": 1.47, "hse06_band_gap_eV": 1.73, "interface_energy_J_per_m2": -0.02, "interface_energy_with_no_reservoir_J_per_m2": 0.61, "values_are": "means over the cells", "cells_without_a_result": 0, "barrier_standard_error_eV": 0.08, "barrier_standard_error_is": "from the 0.14 eV by which such a contact's cells usually scatter", "chemical_potentials_against_the_elements_eV": {"In": -0.35, "Ga": -0.64, "P": -0.35, "Yb": -0.88, "Ge": -0.53}, "cells": [{"contact_face": "(11-20)", "contact_strains_percent": [0.9, -4.3], "area_angstrom2": 96.1, "formula": "Ga24Ge39In24P54Yb30", "electron_barrier_eV": 0.22, "hole_barrier_eV": 1.52, "interface_energy_J_per_m2": -0.14, "k_mesh": [4, 2, 1], "largest_force_eV_per_angstrom": 0.68, "relaxation_settled": false, "thickest_mixed_layer_angstrom": 0.0, "contact_atoms": 69, "contact_atoms_over_3.6_angstrom_from_the_semiconductors": 46, "structure_from_the_learned_potential": {"lattice_angstrom": [[0.0, 8.004, 0.0], [-12.006, 0.0, 0.0], [4.049, -4.014, 40.707]], "species": ["Ge", "Ge", "Ge", "Ge", "Ge", "Ge", "Ge", "Ge", "Ge", "Ge", "Yb", "Yb", "Yb", "Yb", "Yb", "Yb", "P", "P", "P", "P", "P", "P", "In", "In", "In", "In", "In", "In", "P", "P", "P", "P", "P", "P", "Ga", "Ga", "Ga", "Ga", "Ga", "Ga", "P", "P", "P", "P", "P", "P", "In", "In", "In", "In", "In", "In", "P", "P", "P", "P", "P", "P", "Ga", "Ga", "Ga", "Ga", "Ga", "Ga", "P", "P", "P", "P", "P", "P", "In", "In", "In", "In", "In", "In", "P", "P", "P", "P", "P", "P", "Ga", "Ga", "Ga", "Ga", "Ga", "Ga", "P", "P", "P", "P", "P", "P", "In", "In", "In", "In", "In", "In", "P", "P", "P", "P", "P", "P", "Ga", "Ga", "Ga", "Ga", "Ga", "Ga", "P", "P", "P", "P", "P", "P", "Yb", "Yb", "Yb", "Yb", "Yb", "Yb", "Ge", "Ge", "Ge", "Ge", "Ge", "Ge", "Ge", "Ge", "Ge", "Yb", "Yb", "Yb", "Yb", "Yb", "Yb", "Ge", "Ge", "Ge", "Ge", "Ge", "Ge", "Ge", "Ge", "Ge", "Ge", "Yb", "Yb", "Yb", "Yb", "Yb", "Yb", "Ge", "Ge", "Ge", "Ge", "Ge", "Ge", "Ge", "Ge", "Ge", "Ge", "Yb", "Yb", "Yb", "Yb", "Yb", "Yb"], "cartesian_positions_angstrom": [[-0.008, 8.008, -17.582], [-0.004, 4.005, -17.527], [-7.832, 8.007, -15.096], [-7.85, 4.005, -15.104], [-4.175, 0.005, -15.099], [-4.159, 4.007, -15.103], [-1.841, 4.005, -14.17], [-10.138, 0.005, -14.129], [-10.159, 4.007, -14.154], [-1.861, 8.007, -14.146], [-7.96, 2.008, -12.747], [-4.018, 6.004, -12.748], [-7.96, 6.002, -12.747], [-4.018, 2.01, -12.748], [-12.0, 6.006, -12.744], [-12.0, 2.004, -12.744], [-5.988, 0.007, -11.604], [-5.988, 4.009, -11.6], [-9.962, 0.005, -11.577], [-9.964, 4.007, -11.58], [-2.003, 0.006, -11.575], [-2.002, 4.008, -11.578], [-5.999, 2.008, -9.904], [-5.999, 6.013, -9.904], [-9.977, 6.007, -9.859], [-9.977, 2.014, -9.859], [-2.029, 2.015, -9.855], [-2.03, 6.009, -9.855], [-12.005, 2.006, -8.355], [-12.005, 6.008, -8.355], [-7.98, 6.009, -8.334], [-7.98, 2.006, -8.334], [-4.024, 2.006, -8.329], [-4.024, 6.008, -8.329], [-7.999, 8.01, -7.017], [-7.999, 4.008, -7.017], [-4.001, 8.01, -7.014], [-4.002, 4.008, -7.014], [0.004, 0.006, -7.019], [-12.002, 4.008, -7.019], [-10.002, 8.004, -5.73], [-10.002, 4.002, -5.731], [-6.001, 8.004, -5.722], [-6.001, 4.002, -5.722], [-1.995, 8.004, -5.73], [-1.995, 4.002, -5.731], [-10.005, 6.003, -4.164], [-10.005, 2.001, -4.164], [-6.003, 6.003, -4.164], [-6.003, 2.001, -4.164], [-2.001, 6.003, -4.164], [-2.001, 2.001, -4.164], [-8.004, 6.003, -2.616], [-8.004, 2.001, -2.616], [-4.002, 6.003, -2.616], [-4.002, 2.001, -2.616], [0.0, 6.003, -2.616], [-12.006, 2.001, -2.616], [-8.004, 8.004, -1.308], [-8.004, 4.002, -1.308], [-4.002, 8.004, -1.308], [-4.002, 4.002, -1.308], [0.0, 0.0, -1.308], [-12.006, 4.002, -1.308], [-10.005, 8.004, 0.0], [-10.005, 4.002, 0.0], [-6.003, 8.004, 0.0], [-6.003, 4.002, 0.0], [-2.001, 8.004, 0.0], [-2.001, 4.002, 0.0], [-10.005, 6.003, 1.549], [-10.005, 2.001, 1.549], [-6.003, 6.003, 1.549], [-6.003, 2.001, 1.549], [-2.001, 6.003, 1.549], [-2.001, 2.001, 1.549], [-8.004, 6.003, 3.098], [-8.004, 2.001, 3.098], [-4.002, 6.003, 3.098], [-4.002, 2.001, 3.098], [0.0, 6.003, 3.098], [-12.006, 2.001, 3.098], [-8.004, 8.004, 4.406], [-8.004, 4.002, 4.406], [-4.002, 8.004, 4.406], [-4.002, 4.002, 4.406], [0.0, 0.0, 4.406], [-12.006, 4.002, 4.406], [-10.007, 7.999, 5.725], [-10.009, 3.997, 5.72], [-5.999, 7.999, 5.713], [-5.998, 3.997, 5.72], [-2.002, 7.998, 5.726], [-2.0, 3.997, 5.732], [-6.006, 1.992, 7.247], [-6.006, 6.003, 7.246], [-2.007, 6.002, 7.265], [-2.007, 1.993, 7.265], [-10.004, 5.995, 7.257], [-10.004, 2.0, 7.257], [-8.002, 5.993, 8.812], [-8.003, 1.986, 8.812], [-4.007, 1.985, 8.836], [-4.008, 5.991, 8.836], [-0.006, 6.001, 8.838], [-0.006, 1.976, 8.838], [-7.899, 3.99, 10.082], [-8.005, 7.991, 10.099], [-4.148, 3.988, 10.106], [-4.142, 7.99, 10.109], [-11.868, 7.991, 10.125], [-11.988, 3.988, 10.088], [-9.97, 3.995, 11.486], [-6.028, 7.992, 11.589], [-2.018, 3.999, 11.524], [-9.97, 7.993, 11.602], [-2.004, -0.004, 11.573], [-6.033, 3.99, 11.627], [-7.98, 1.922, 12.736], [-7.981, 6.057, 12.739], [-11.943, 1.967, 12.741], [-11.942, 6.009, 12.742], [-4.079, 1.985, 12.732], [-4.08, 5.994, 12.733], [-2.041, 3.988, 14.003], [-9.901, 3.984, 14.018], [-2.013, 7.99, 14.058], [-7.621, 3.99, 15.057], [-7.854, 7.993, 15.165], [-11.792, 7.989, 15.149], [-4.232, 3.99, 15.168], [-4.265, -0.011, 15.117], [-11.991, 3.99, 15.336], [-2.021, 6.017, 16.414], [-2.019, 1.962, 16.412], [-5.92, 6.011, 16.598], [-5.921, 1.968, 16.598], [-9.985, 5.996, 16.466], [-9.986, 1.978, 16.465], [-7.984, 7.99, 17.598], [-7.987, 3.989, 17.589], [-0.174, 7.992, 17.767], [-0.247, 3.992, 17.923], [-3.796, 7.99, 17.814], [-3.774, 3.987, 17.815], [-5.96, -0.009, 19.028], [-5.959, 3.992, 19.012], [-10.015, -0.012, 18.966], [-10.022, 3.989, 18.967], [-7.979, 5.988, 20.303], [-7.979, 1.988, 20.303], [-11.973, 6.012, 20.338], [-11.973, 1.968, 20.337], [-3.935, 5.992, 20.318], [-3.935, 1.988, 20.319], [-1.962, 7.994, 21.58], [-1.954, 3.992, 21.562], [-6.0, 7.993, 21.654], [-5.984, 3.991, 21.637], [-9.926, 7.991, 21.651], [-9.944, 3.989, 21.624], [-11.969, -0.005, 23.04], [-11.975, 3.997, 23.032], [-3.959, -0.004, 23.038], [-3.949, 3.998, 23.037], [-1.956, 6.0, 24.222], [-1.956, 1.991, 24.222], [-5.936, 5.984, 24.238], [-5.936, 2.004, 24.238], [-9.984, 5.985, 24.223], [-9.984, 2.002, 24.223]]}, "structure_relaxed_in_r2scan": {"lattice_angstrom": [[0.0, 8.004, 0.0], [-12.006, 0.0, 0.0], [4.03, -4.013, 39.966]], "species": ["Ge", "Ge", "Ge", "Ge", "Ge", "Ge", "Ge", "Ge", "Ge", "Ge", "Yb", "Yb", "Yb", "Yb", "Yb", "Yb", "P", "P", "P", "P", "P", "P", "In", "In", "In", "In", "In", "In", "P", "P", "P", "P", "P", "P", "Ga", "Ga", "Ga", "Ga", "Ga", "Ga", "P", "P", "P", "P", "P", "P", "In", "In", "In", "In", "In", "In", "P", "P", "P", "P", "P", "P", "Ga", "Ga", "Ga", "Ga", "Ga", "Ga", "P", "P", "P", "P", "P", "P", "In", "In", "In", "In", "In", "In", "P", "P", "P", "P", "P", "P", "Ga", "Ga", "Ga", "Ga", "Ga", "Ga", "P", "P", "P", "P", "P", "P", "In", "In", "In", "In", "In", "In", "P", "P", "P", "P", "P", "P", "Ga", "Ga", "Ga", "Ga", "Ga", "Ga", "P", "P", "P", "P", "P", "P", "Yb", "Yb", "Yb", "Yb", "Yb", "Yb", "Ge", "Ge", "Ge", "Ge", "Ge", "Ge", "Ge", "Ge", "Ge", "Yb", "Yb", "Yb", "Yb", "Yb", "Yb", "Ge", "Ge", "Ge", "Ge", "Ge", "Ge", "Ge", "Ge", "Ge", "Ge", "Yb", "Yb", "Yb", "Yb", "Yb", "Yb", "Ge", "Ge", "Ge", "Ge", "Ge", "Ge", "Ge", "Ge", "Ge", "Ge", "Yb", "Yb", "Yb", "Yb", "Yb", "Yb"], "cartesian_positions_angstrom": [[0.016, 8.005, -15.434], [0.009, 4.005, -17.013], [-7.542, 8.006, -14.908], [-7.703, 4.004, -14.966], [-4.458, 0.002, -14.916], [-4.301, 4.002, -14.954], [-1.9, 4.002, -14.122], [-9.99, 0.002, -14.029], [-10.1, 4.004, -14.116], [-2.012, 8.005, -14.052], [-8.011, 2.019, -12.724], [-3.979, 5.989, -12.727], [-8.011, 5.988, -12.724], [-3.98, 2.017, -12.727], [-12.004, 5.979, -12.846], [-12.002, 2.027, -12.844], [-5.994, 0.002, -11.677], [-5.998, 4.004, -11.664], [-10.03, 0.0, -11.623], [-10.018, 4.004, -11.637], [-1.958, 0.001, -11.638], [-1.972, 4.004, -11.643], [-5.998, 2.001, -9.97], [-5.997, 6.007, -9.97], [-9.991, 5.974, -9.923], [-9.99, 2.033, -9.923], [-2.003, 2.027, -9.926], [-2.002, 5.981, -9.926], [-12.0, 2.009, -8.372], [-12.0, 5.997, -8.371], [-7.983, 6.005, -8.372], [-7.983, 2.001, -8.371], [-4.012, 2.0, -8.371], [-4.011, 6.005, -8.371], [-7.999, 8.005, -7.057], [-7.999, 4.003, -7.056], [-4.0, 8.005, -7.054], [-4.002, 4.003, -7.055], [0.002, 0.001, -7.049], [-12.002, 4.002, -7.035], [-10.001, 8.004, -5.733], [-9.998, 4.002, -5.729], [-6.002, 8.004, -5.729], [-6.002, 4.002, -5.73], [-1.998, 8.004, -5.733], [-2.002, 4.002, -5.729], [-10.005, 6.003, -4.164], [-10.005, 2.001, -4.164], [-6.003, 6.003, -4.164], [-6.003, 2.001, -4.164], [-2.001, 6.003, -4.164], [-2.001, 2.001, -4.164], [-8.004, 6.003, -2.616], [-8.004, 2.001, -2.616], [-4.002, 6.003, -2.616], [-4.002, 2.001, -2.616], [0.0, 6.003, -2.616], [-12.006, 2.001, -2.616], [-8.004, 8.004, -1.308], [-8.004, 4.002, -1.308], [-4.002, 8.004, -1.308], [-4.002, 4.002, -1.308], [0.0, 0.0, -1.308], [-12.006, 4.002, -1.308], [-10.005, 8.004, 0.0], [-10.005, 4.002, 0.0], [-6.003, 8.004, 0.0], [-6.003, 4.002, 0.0], [-2.001, 8.004, 0.0], [-2.001, 4.002, 0.0], [-10.005, 6.003, 1.549], [-10.005, 2.001, 1.549], [-6.003, 6.003, 1.549], [-6.003, 2.001, 1.549], [-2.001, 6.003, 1.549], [-2.001, 2.001, 1.549], [-8.004, 6.003, 3.098], [-8.004, 2.001, 3.098], [-4.002, 6.003, 3.098], [-4.002, 2.001, 3.098], [0.0, 6.003, 3.098], [-12.006, 2.001, 3.098], [-8.004, 8.004, 4.406], [-8.004, 4.002, 4.406], [-4.002, 8.004, 4.406], [-4.002, 4.002, 4.406], [0.0, 0.0, 4.406], [-12.006, 4.002, 4.406], [-10.005, 8.0, 5.752], [-10.005, 3.997, 5.746], [-5.999, 8.0, 5.735], [-6.001, 3.998, 5.745], [-2.002, 8.0, 5.749], [-2.001, 3.997, 5.757], [-5.998, 1.99, 7.318], [-5.997, 6.005, 7.317], [-1.998, 6.004, 7.335], [-1.998, 1.992, 7.336], [-9.99, 5.993, 7.331], [-9.99, 2.003, 7.332], [-7.983, 6.001, 8.9], [-7.983, 1.992, 8.901], [-4.002, 1.992, 8.922], [-4.002, 6.001, 8.921], [0.007, 6.006, 8.916], [0.008, 1.987, 8.917], [-7.883, 3.996, 10.232], [-7.993, 7.998, 10.247], [-4.151, 3.996, 10.244], [-4.139, 7.998, 10.256], [-11.861, 7.998, 10.278], [-11.955, 3.996, 10.225], [-9.942, 3.994, 11.612], [-6.023, 7.997, 11.756], [-2.007, 3.995, 11.648], [-9.963, 7.997, 11.769], [-1.954, -0.007, 11.678], [-6.007, 3.995, 11.784], [-7.992, 1.948, 12.841], [-7.993, 6.04, 12.841], [-11.926, 2.003, 12.892], [-11.926, 5.983, 12.892], [-4.012, 1.983, 12.841], [-4.011, 6.004, 12.84], [-2.014, 3.994, 14.088], [-9.887, 3.992, 14.153], [-2.002, 7.995, 14.094], [-7.488, 3.994, 15.053], [-7.57, 7.995, 15.103], [-11.69, 7.993, 15.177], [-4.35, 3.994, 15.14], [-4.732, -0.01, 15.023], [-11.974, 3.993, 15.523], [-2.07, 6.041, 16.288], [-2.07, 1.944, 16.286], [-5.941, 5.956, 16.684], [-5.94, 2.029, 16.682], [-9.945, 6.002, 16.463], [-9.943, 1.982, 16.46], [-7.983, 7.994, 17.543], [-8.03, 3.992, 17.565], [-0.332, 7.996, 17.715], [-0.568, 3.99, 17.986], [-3.787, 7.995, 17.62], [-3.705, 3.991, 17.684], [-5.91, -0.009, 18.899], [-5.909, 3.99, 18.948], [-10.096, -0.009, 18.818], [-10.171, 3.99, 18.849], [-7.993, 5.978, 20.016], [-7.994, 2.006, 20.018], [-11.919, 6.006, 20.158], [-11.921, 1.978, 20.16], [-3.987, 5.973, 20.087], [-3.984, 2.012, 20.088], [-1.971, 7.993, 20.899], [-1.961, 3.992, 20.951], [-6.105, 7.995, 21.346], [-6.191, 3.991, 21.406], [-9.833, 7.993, 21.316], [-9.762, 3.991, 21.353], [-11.986, -0.011, 22.539], [-11.995, 3.995, 22.523], [-3.936, -0.009, 22.518], [-3.94, 3.993, 22.542], [-1.966, 6.024, 23.494], [-1.965, 1.962, 23.493], [-5.859, 5.976, 23.697], [-5.857, 2.009, 23.695], [-10.067, 5.974, 23.685], [-10.069, 2.011, 23.685]]}}, {"contact_face": "(11-20)", "contact_strains_percent": [0.9, -4.3], "area_angstrom2": 96.1, "formula": "Ga24Ge40In24P54Yb30", "electron_barrier_eV": 0.18, "hole_barrier_eV": 1.55, "interface_energy_J_per_m2": -0.04, "k_mesh": [4, 2, 1], "largest_force_eV_per_angstrom": 0.6, "relaxation_settled": false, "thickest_mixed_layer_angstrom": 0.0, "contact_atoms": 70, "contact_atoms_over_3.6_angstrom_from_the_semiconductors": 50, "structure_from_the_learned_potential": {"lattice_angstrom": [[8.004, 0.0, 0.0], [0.0, 12.006, 0.0], [-0.013, -4.0, 40.8]], "species": ["Ge", "Ge", "Ge", "Ge", "Ge", "Ge", "Ge", "Ge", "Ge", "Ge", "Yb", "Yb", "Yb", "Yb", "Yb", "Yb", "P", "P", "P", "P", "P", "P", "In", "In", "In", "In", "In", "In", "P", "P", "P", "P", "P", "P", "Ga", "Ga", "Ga", "Ga", "Ga", "Ga", "P", "P", "P", "P", "P", "P", "In", "In", "In", "In", "In", "In", "P", "P", "P", "P", "P", "P", "Ga", "Ga", "Ga", "Ga", "Ga", "Ga", "P", "P", "P", "P", "P", "P", "In", "In", "In", "In", "In", "In", "P", "P", "P", "P", "P", "P", "Ga", "Ga", "Ga", "Ga", "Ga", "Ga", "P", "P", "P", "P", "P", "P", "In", "In", "In", "In", "In", "In", "P", "P", "P", "P", "P", "P", "Ga", "Ga", "Ga", "Ga", "Ga", "Ga", "P", "P", "P", "P", "P", "P", "Yb", "Yb", "Yb", "Yb", "Yb", "Yb", "Ge", "Ge", "Ge", "Ge", "Ge", "Ge", "Ge", "Ge", "Ge", "Ge", "Yb", "Yb", "Yb", "Yb", "Yb", "Yb", "Ge", "Ge", "Ge", "Ge", "Ge", "Ge", "Ge", "Ge", "Ge", "Ge", "Yb", "Yb", "Yb", "Yb", "Yb", "Yb", "Ge", "Ge", "Ge", "Ge", "Ge", "Ge", "Ge", "Ge", "Ge", "Ge", "Yb", "Yb", "Yb", "Yb", "Yb", "Yb"], "cartesian_positions_angstrom": [[2.007, 6.003, -15.711], [6.01, 6.003, -15.711], [2.008, 1.805, -15.317], [6.01, 1.803, -15.304], [2.008, 10.201, -15.295], [6.01, 10.199, -15.306], [2.004, 4.02, -14.26], [6.006, 4.021, -14.254], [2.007, 7.984, -14.24], [6.008, 7.985, -14.246], [4.008, 5.997, -12.811], [0.006, 5.997, -12.812], [4.006, 2.007, -12.816], [0.008, 2.006, -12.816], [4.01, 10.006, -12.813], [0.004, 10.006, -12.813], [2.007, 0.006, -11.677], [6.01, 0.005, -11.677], [6.014, 8.008, -11.539], [2.012, 8.008, -11.542], [6.014, 4.005, -11.536], [2.011, 4.006, -11.532], [6.003, 10.093, -9.89], [6.005, 1.927, -9.89], [2.001, 10.095, -9.891], [2.003, 1.929, -9.888], [6.003, 6.008, -9.841], [2.001, 6.006, -9.841], [-0.0, 10.024, -8.345], [4.002, 10.024, -8.345], [4.004, 1.99, -8.342], [0.001, 1.99, -8.343], [-0.0, 6.009, -8.31], [4.002, 6.008, -8.31], [0.003, 0.005, -7.014], [0.003, 3.996, -7.022], [0.003, 8.022, -7.022], [4.005, 12.011, -7.014], [4.005, 3.996, -7.022], [4.005, 8.022, -7.022], [6.006, -0.0, -5.719], [6.006, 3.998, -5.723], [6.006, 8.008, -5.723], [2.005, 12.006, -5.719], [2.004, 3.998, -5.723], [2.005, 8.008, -5.723], [6.003, 10.005, -4.164], [6.003, 2.001, -4.164], [6.003, 6.003, -4.164], [2.001, 10.005, -4.164], [2.001, 2.001, -4.164], [2.001, 6.003, -4.164], [8.004, 10.005, -2.616], [0.0, 2.001, -2.616], [0.0, 6.003, -2.616], [4.002, 10.005, -2.616], [4.002, 2.001, -2.616], [4.002, 6.003, -2.616], [0.0, 0.0, -1.308], [0.0, 4.002, -1.308], [0.0, 8.004, -1.308], [4.002, 12.006, -1.308], [4.002, 4.002, -1.308], [4.002, 8.004, -1.308], [6.003, 0.0, 0.0], [6.003, 4.002, 0.0], [6.003, 8.004, 0.0], [2.001, 12.006, 0.0], [2.001, 4.002, 0.0], [2.001, 8.004, 0.0], [6.003, 10.005, 1.549], [6.003, 2.001, 1.549], [6.003, 6.003, 1.549], [2.001, 10.005, 1.549], [2.001, 2.001, 1.549], [2.001, 6.003, 1.549], [8.004, 10.005, 3.098], [0.0, 2.001, 3.098], [0.0, 6.003, 3.098], [4.002, 10.005, 3.098], [4.002, 2.001, 3.098], [4.002, 6.003, 3.098], [0.0, 0.0, 4.406], [0.0, 4.002, 4.406], [0.0, 8.004, 4.406], [4.002, 12.006, 4.406], [4.002, 4.002, 4.406], [4.002, 8.004, 4.406], [6.004, -0.001, 5.721], [6.004, 3.999, 5.717], [6.004, 7.991, 5.717], [2.002, 11.998, 5.717], [2.002, 3.99, 5.721], [2.002, 8.007, 5.717], [1.998, 6.005, 7.24], [6.0, 9.994, 7.242], [1.998, 10.006, 7.263], [6.0, 5.994, 7.262], [6.0, 2.007, 7.258], [1.998, 1.985, 7.258], [3.999, 1.988, 8.821], [8.01, 5.987, 8.816], [8.001, 1.986, 8.822], [-0.01, 9.996, 8.819], [4.008, 9.995, 8.819], [3.99, 5.985, 8.817], [0.082, 3.989, 10.102], [4.088, 11.994, 10.105], [7.911, 11.992, 10.107], [3.912, 3.988, 10.104], [-0.002, 7.991, 10.091], [3.998, 7.989, 10.09], [2.002, 11.983, 11.488], [6.003, 4.004, 11.481], [2.0, 3.978, 11.624], [6.001, 12.004, 11.627], [2.001, 8.011, 11.541], [6.003, 7.978, 11.543], [8.005, 1.987, 12.732], [4.004, 1.991, 12.737], [3.981, 5.945, 12.792], [0.028, 5.947, 12.791], [4.028, 10.032, 12.79], [7.98, 10.035, 12.795], [1.998, 0.055, 14.068], [6.004, 3.92, 14.07], [6.001, 8.029, 14.088], [1.999, 7.952, 14.087], [6.006, 1.718, 15.229], [2.001, 2.259, 15.224], [2.001, 5.774, 15.303], [6.001, 10.209, 15.301], [2.005, 10.006, 15.416], [6.006, 5.973, 15.416], [4.005, 7.989, 16.503], [8.004, 7.991, 16.502], [3.966, 11.957, 16.647], [8.044, 11.953, 16.646], [4.041, 4.019, 16.643], [7.97, 4.019, 16.646], [6.003, 1.993, 17.769], [2.002, 1.982, 17.765], [6.004, 6.28, 18.014], [2.0, 6.212, 17.883], [6.004, 9.769, 17.888], [2.003, 9.695, 18.025], [5.998, 4.075, 19.147], [1.997, 4.058, 19.114], [5.999, 11.926, 19.114], [1.997, 11.909, 19.145], [4.0, 1.992, 20.281], [8.003, 1.991, 20.281], [3.979, 5.987, 20.374], [8.023, 5.986, 20.376], [4.022, 10.002, 20.381], [7.982, 10.002, 20.38], [6.0, 7.982, 21.44], [1.998, 8.011, 21.438], [6.0, 0.2, 21.706], [1.998, 0.214, 21.723], [6.001, 3.772, 21.732], [1.999, 3.789, 21.713], [5.998, 9.997, 22.872], [1.995, 10.008, 22.862], [5.995, 5.989, 22.866], [1.994, 6.002, 22.874], [3.997, 7.998, 24.071], [7.999, 7.998, 24.071], [4.0, 11.95, 24.102], [7.997, 11.95, 24.101], [3.995, 4.059, 24.114], [8.003, 4.059, 24.114]]}, "structure_relaxed_in_r2scan": {"lattice_angstrom": [[8.004, 0.0, 0.0], [0.0, 12.006, 0.0], [-0.003, -4.011, 40.094]], "species": ["Ge", "Ge", "Ge", "Ge", "Ge", "Ge", "Ge", "Ge", "Ge", "Ge", "Yb", "Yb", "Yb", "Yb", "Yb", "Yb", "P", "P", "P", "P", "P", "P", "In", "In", "In", "In", "In", "In", "P", "P", "P", "P", "P", "P", "Ga", "Ga", "Ga", "Ga", "Ga", "Ga", "P", "P", "P", "P", "P", "P", "In", "In", "In", "In", "In", "In", "P", "P", "P", "P", "P", "P", "Ga", "Ga", "Ga", "Ga", "Ga", "Ga", "P", "P", "P", "P", "P", "P", "In", "In", "In", "In", "In", "In", "P", "P", "P", "P", "P", "P", "Ga", "Ga", "Ga", "Ga", "Ga", "Ga", "P", "P", "P", "P", "P", "P", "In", "In", "In", "In", "In", "In", "P", "P", "P", "P", "P", "P", "Ga", "Ga", "Ga", "Ga", "Ga", "Ga", "P", "P", "P", "P", "P", "P", "Yb", "Yb", "Yb", "Yb", "Yb", "Yb", "Ge", "Ge", "Ge", "Ge", "Ge", "Ge", "Ge", "Ge", "Ge", "Ge", "Yb", "Yb", "Yb", "Yb", "Yb", "Yb", "Ge", "Ge", "Ge", "Ge", "Ge", "Ge", "Ge", "Ge", "Ge", "Ge", "Yb", "Yb", "Yb", "Yb", "Yb", "Yb", "Ge", "Ge", "Ge", "Ge", "Ge", "Ge", "Ge", "Ge", "Ge", "Ge", "Yb", "Yb", "Yb", "Yb", "Yb", "Yb"], "cartesian_positions_angstrom": [[2.003, 5.972, -16.812], [6.005, 6.03, -16.868], [2.004, 1.726, -14.958], [6.006, 1.728, -14.926], [2.004, 10.277, -14.919], [6.006, 10.281, -14.956], [2.0, 4.137, -14.043], [6.002, 4.118, -14.017], [2.002, 7.877, -14.027], [6.003, 7.865, -14.034], [4.004, 5.999, -12.771], [0.004, 5.999, -12.771], [4.0, 2.03, -12.711], [0.009, 2.03, -12.711], [4.01, 9.976, -12.711], [-0.001, 9.976, -12.711], [2.002, 0.006, -11.719], [6.004, 0.001, -11.722], [6.01, 8.053, -11.546], [2.008, 8.05, -11.546], [6.013, 3.96, -11.545], [2.011, 3.958, -11.545], [6.002, 10.141, -9.912], [6.002, 1.872, -9.914], [2.0, 10.14, -9.915], [2.0, 1.876, -9.91], [6.001, 6.01, -9.913], [1.999, 6.004, -9.913], [-0.001, 10.025, -8.357], [4.0, 10.025, -8.357], [4.002, 1.985, -8.355], [-0.003, 1.984, -8.355], [-0.002, 6.006, -8.364], [4.0, 6.006, -8.364], [0.001, 0.001, -7.018], [0.0, 3.992, -7.046], [0.001, 8.019, -7.044], [4.003, 12.007, -7.019], [4.003, 3.992, -7.046], [4.002, 8.018, -7.044], [6.004, 0.0, -5.718], [6.003, 4.002, -5.732], [6.003, 8.006, -5.733], [2.002, 12.006, -5.717], [2.001, 4.001, -5.733], [2.002, 8.006, -5.732], [6.003, 10.005, -4.164], [6.003, 2.001, -4.164], [6.003, 6.003, -4.164], [2.001, 10.005, -4.164], [2.001, 2.001, -4.164], [2.001, 6.003, -4.164], [8.004, 10.005, -2.616], [0.0, 2.001, -2.616], [0.0, 6.003, -2.616], [4.002, 10.005, -2.616], [4.002, 2.001, -2.616], [4.002, 6.003, -2.616], [0.0, 0.0, -1.308], [0.0, 4.002, -1.308], [0.0, 8.004, -1.308], [4.002, 12.006, -1.308], [4.002, 4.002, -1.308], [4.002, 8.004, -1.308], [6.003, 0.0, 0.0], [6.003, 4.002, 0.0], [6.003, 8.004, 0.0], [2.001, 12.006, 0.0], [2.001, 4.002, 0.0], [2.001, 8.004, 0.0], [6.003, 10.005, 1.549], [6.003, 2.001, 1.549], [6.003, 6.003, 1.549], [2.001, 10.005, 1.549], [2.001, 2.001, 1.549], [2.001, 6.003, 1.549], [8.004, 10.005, 3.098], [0.0, 2.001, 3.098], [0.0, 6.003, 3.098], [4.002, 10.005, 3.098], [4.002, 2.001, 3.098], [4.002, 6.003, 3.098], [0.0, 0.0, 4.406], [0.0, 4.002, 4.406], [0.0, 8.004, 4.406], [4.002, 12.006, 4.406], [4.002, 4.002, 4.406], [4.002, 8.004, 4.406], [6.003, 0.003, 5.745], [6.003, 4.0, 5.738], [6.003, 7.995, 5.741], [2.001, 11.999, 5.735], [2.001, 3.992, 5.747], [2.001, 8.012, 5.741], [2.0, 6.005, 7.297], [6.002, 10.0, 7.298], [2.0, 10.011, 7.313], [6.002, 5.992, 7.311], [6.002, 2.009, 7.316], [2.0, 1.982, 7.314], [4.0, 1.995, 8.902], [8.009, 5.987, 8.886], [8.004, 1.995, 8.902], [-0.008, 10.009, 8.888], [4.008, 10.009, 8.888], [3.994, 5.987, 8.886], [0.102, 3.999, 10.22], [4.107, 11.996, 10.221], [7.895, 11.996, 10.221], [3.896, 3.999, 10.22], [-0.007, 7.997, 10.182], [4.004, 7.998, 10.182], [1.999, 11.977, 11.662], [6.001, 4.023, 11.659], [1.999, 3.996, 11.754], [6.001, 12.003, 11.752], [1.998, 8.001, 11.626], [6.0, 8.001, 11.637], [7.998, 1.997, 12.827], [4.007, 2.001, 12.826], [3.988, 5.974, 12.89], [0.016, 5.975, 12.891], [4.026, 10.021, 12.891], [7.979, 10.023, 12.89], [2.005, 0.061, 14.095], [6.005, 3.954, 14.112], [6.004, 7.987, 14.113], [2.001, 8.001, 14.082], [6.0, 1.636, 15.187], [1.999, 2.404, 15.166], [2.0, 5.725, 15.249], [6.002, 10.242, 15.265], [1.998, 10.02, 15.518], [6.001, 5.996, 15.592], [3.981, 8.007, 16.38], [8.023, 8.003, 16.381], [3.954, 11.96, 16.604], [8.05, 11.965, 16.599], [4.056, 4.031, 16.615], [7.948, 4.034, 16.62], [6.001, 2.014, 17.669], [2.0, 1.973, 17.646], [5.998, 7.249, 18.495], [2.001, 6.192, 17.735], [6.002, 9.744, 17.742], [1.999, 8.581, 18.59], [6.0, 4.161, 18.994], [2.002, 4.034, 19.003], [6.004, 11.936, 18.988], [1.998, 11.852, 18.994], [4.004, 1.99, 20.148], [7.998, 1.991, 20.147], [3.951, 5.916, 20.262], [8.053, 5.917, 20.258], [4.037, 10.065, 20.243], [7.966, 10.063, 20.245], [6.002, 7.967, 21.073], [2.003, 8.007, 21.123], [5.997, 0.177, 21.54], [1.995, 0.2, 21.503], [6.0, 3.8, 21.494], [1.996, 3.78, 21.562], [5.999, 9.975, 22.662], [1.998, 10.002, 22.626], [6.003, 6.001, 22.627], [2.0, 5.99, 22.681], [4.0, 7.993, 23.714], [8.003, 7.993, 23.714], [4.01, 11.858, 23.898], [7.989, 11.859, 23.898], [4.003, 4.126, 23.899], [7.999, 4.125, 23.9]]}}, {"contact_face": "(11-21)", "contact_strains_percent": [4.6, -4.9], "area_angstrom2": 64.1, "formula": "Ga16Ge20In16P36Yb16", "electron_barrier_eV": 0.4, "hole_barrier_eV": 1.33, "interface_energy_J_per_m2": 0.12, "k_mesh": [4, 4, 1], "largest_force_eV_per_angstrom": 0.071, "relaxation_settled": true, "thickest_mixed_layer_angstrom": 2.3, "contact_atoms": 36, "contact_atoms_over_3.6_angstrom_from_the_semiconductors": 24, "structure_from_the_learned_potential": {"lattice_angstrom": [[8.004, 0.0, 0.0], [0.0, 8.004, 0.0], [2.506, 0.675, 38.397]], "species": ["Ge", "Ge", "Yb", "Yb", "Yb", "Ge", "Ge", "P", "Yb", "Yb", "Ge", "Yb", "P", "P", "Ge", "P", "In", "In", "In", "In", "P", "P", "P", "P", "Ga", "Ga", "Ga", "Ga", "P", "P", "P", "P", "In", "In", "In", "In", "P", "P", "P", "P", "Ga", "Ga", "Ga", "Ga", "P", "P", "P", "P", "In", "In", "In", "In", "P", "P", "P", "P", "Ga", "Ga", "Ga", "Ga", "P", "P", "P", "P", "In", "In", "In", "In", "P", "P", "P", "P", "Ga", "Ga", "Ga", "Ga", "P", "P", "P", "P", "Yb", "Yb", "Yb", "Yb", "Ge", "Ge", "Ge", "Ge", "Yb", "Yb", "Yb", "Ge", "Ge", "Ge", "Ge", "Ge", "Ge", "Ge", "Yb", "Yb", "Yb", "Ge", "Ge", "Ge"], "cartesian_positions_angstrom": [[7.79, 3.447, -16.71], [1.892, 1.17, -16.464], [4.131, 3.351, -16.266], [6.942, 0.482, -16.139], [1.552, 6.606, -14.658], [4.038, 0.278, -15.441], [6.766, 5.378, -15.539], [2.6, 4.069, -13.727], [7.779, 3.275, -13.443], [4.884, 6.006, -13.317], [7.557, 0.254, -12.901], [3.962, 1.634, -12.838], [1.706, 8.055, -11.796], [5.826, 7.958, -11.325], [3.001, 4.134, -11.408], [5.503, 3.91, -11.363], [2.024, 1.989, -10.009], [2.069, 6.197, -10.019], [5.975, 5.941, -9.758], [5.945, 1.949, -9.724], [0.054, 2.018, -8.392], [0.083, 5.978, -8.409], [3.91, 1.959, -8.264], [3.947, 6.066, -8.276], [0.041, -0.014, -7.079], [0.03, 4.008, -7.049], [4.004, 8.009, -6.939], [3.973, 4.013, -7.032], [6.058, 0.002, -5.733], [6.011, 4.005, -5.753], [1.984, 7.998, -5.698], [1.995, 4.001, -5.713], [6.003, 6.003, -4.164], [6.003, 2.001, -4.164], [2.001, 6.003, -4.164], [2.001, 2.001, -4.164], [8.004, 6.003, -2.616], [0.0, 2.001, -2.616], [4.002, 6.003, -2.616], [4.002, 2.001, -2.616], [0.0, 0.0, -1.308], [0.0, 4.002, -1.308], [4.002, 8.004, -1.308], [4.002, 4.002, -1.308], [6.003, 0.0, 0.0], [6.003, 4.002, 0.0], [2.001, 8.004, 0.0], [2.001, 4.002, 0.0], [6.003, 6.003, 1.549], [6.003, 2.001, 1.549], [2.001, 6.003, 1.549], [2.001, 2.001, 1.549], [8.004, 6.003, 3.098], [0.0, 2.001, 3.098], [4.002, 6.003, 3.098], [4.002, 2.001, 3.098], [0.0, 0.0, 4.406], [0.0, 4.002, 4.406], [4.002, 8.004, 4.406], [4.002, 4.002, 4.406], [6.001, -0.026, 5.718], [6.004, 4.003, 5.718], [2.004, 7.989, 5.725], [2.002, 4.004, 5.713], [2.012, 5.99, 7.262], [5.998, 5.993, 7.272], [2.022, 2.001, 7.261], [5.986, 1.988, 7.251], [8.0, 1.997, 8.806], [4.006, 5.969, 8.825], [8.01, 5.987, 8.828], [4.015, 1.983, 8.839], [0.095, 0.006, 10.072], [7.984, 3.981, 10.107], [3.933, 7.961, 10.105], [4.002, 3.994, 10.143], [5.988, 7.988, 11.512], [1.988, 3.962, 11.565], [2.029, 8.001, 11.59], [5.989, 4.014, 11.649], [0.032, 6.02, 12.513], [4.0, 2.004, 12.727], [7.963, 2.011, 12.607], [3.858, 5.903, 12.896], [5.985, 7.938, 14.082], [1.482, 5.905, 15.168], [4.038, 3.412, 15.549], [0.493, 0.24, 15.011], [6.361, 5.47, 15.902], [3.683, 0.341, 16.373], [1.038, 3.049, 16.532], [6.037, 2.547, 16.908], [3.113, 5.309, 16.975], [7.095, 0.256, 17.042], [-3.072, 6.34, 18.532], [1.63, 1.028, 18.745], [6.774, 4.174, 18.744], [4.195, 5.805, 20.951], [3.823, 3.28, 19.123], [1.143, 6.139, 19.392], [6.564, 1.065, 19.756], [3.639, 0.161, 20.082], [0.798, 3.096, 19.893], [7.214, 6.923, 21.709]]}, "structure_relaxed_in_r2scan": {"lattice_angstrom": [[8.004, 0.0, 0.0], [0.0, 8.004, 0.0], [2.759, 0.804, 37.761]], "species": ["Ge", "Ge", "Yb", "Yb", "Yb", "Ge", "Ge", "P", "Yb", "Yb", "Ge", "Yb", "P", "P", "Ge", "P", "In", "In", "In", "In", "P", "P", "P", "P", "Ga", "Ga", "Ga", "Ga", "P", "P", "P", "P", "In", "In", "In", "In", "P", "P", "P", "P", "Ga", "Ga", "Ga", "Ga", "P", "P", "P", "P", "In", "In", "In", "In", "P", "P", "P", "P", "Ga", "Ga", "Ga", "Ga", "P", "P", "P", "P", "In", "In", "In", "In", "P", "P", "P", "P", "Ga", "Ga", "Ga", "Ga", "P", "P", "P", "P", "Yb", "Yb", "Yb", "Yb", "Ge", "Ge", "Ge", "Ge", "Yb", "Yb", "Yb", "Ge", "Ge", "Ge", "Ge", "Ge", "Ge", "Ge", "Yb", "Yb", "Yb", "Ge", "Ge", "Ge"], "cartesian_positions_angstrom": [[7.282, 3.223, -16.438], [1.781, 1.158, -16.206], [3.888, 3.399, -16.124], [6.863, 0.389, -16.008], [1.552, 6.644, -14.572], [4.035, 0.345, -15.27], [6.784, 5.433, -15.364], [2.553, 4.14, -13.651], [7.806, 3.299, -13.493], [4.797, 6.004, -13.252], [7.64, 0.341, -12.947], [3.881, 1.656, -12.748], [1.783, 8.015, -11.798], [5.835, 7.969, -11.46], [3.02, 4.093, -11.364], [5.567, 3.91, -11.455], [2.075, 1.92, -10.006], [2.085, 6.174, -10.017], [5.98, 5.96, -9.876], [5.958, 1.933, -9.823], [0.062, 2.008, -8.432], [0.064, 5.974, -8.44], [3.969, 1.964, -8.268], [3.992, 6.067, -8.299], [0.04, -0.014, -7.099], [0.029, 4.001, -7.073], [4.038, 8.007, -6.952], [3.983, 4.02, -7.037], [6.068, 0.001, -5.717], [6.015, 4.005, -5.749], [2.0, 8.0, -5.711], [1.996, 4.003, -5.714], [6.003, 6.003, -4.164], [6.003, 2.001, -4.164], [2.001, 6.003, -4.164], [2.001, 2.001, -4.164], [8.004, 6.003, -2.616], [0.0, 2.001, -2.616], [4.002, 6.003, -2.616], [4.002, 2.001, -2.616], [0.0, 0.0, -1.308], [0.0, 4.002, -1.308], [4.002, 8.004, -1.308], [4.002, 4.002, -1.308], [6.003, 0.0, 0.0], [6.003, 4.002, 0.0], [2.001, 8.004, 0.0], [2.001, 4.002, 0.0], [6.003, 6.003, 1.549], [6.003, 2.001, 1.549], [2.001, 6.003, 1.549], [2.001, 2.001, 1.549], [8.004, 6.003, 3.098], [0.0, 2.001, 3.098], [4.002, 6.003, 3.098], [4.002, 2.001, 3.098], [0.0, 0.0, 4.406], [0.0, 4.002, 4.406], [4.002, 8.004, 4.406], [4.002, 4.002, 4.406], [6.005, -0.003, 5.74], [6.008, 3.985, 5.739], [2.005, 8.006, 5.742], [2.004, 3.988, 5.72], [2.031, 5.98, 7.277], [6.01, 5.991, 7.294], [2.045, 2.009, 7.311], [5.992, 1.988, 7.324], [8.028, 1.999, 8.86], [4.014, 5.959, 8.852], [8.033, 5.972, 8.844], [4.013, 1.993, 8.91], [0.11, -0.028, 10.115], [8.0, 3.995, 10.19], [3.959, 7.928, 10.175], [3.993, 4.022, 10.242], [6.018, 8.001, 11.497], [1.978, 3.951, 11.691], [2.075, 7.953, 11.694], [6.001, 4.016, 11.74], [-0.052, 6.048, 12.523], [4.082, 1.992, 12.63], [7.952, 1.932, 12.453], [3.66, 5.795, 13.168], [5.884, 7.873, 14.075], [1.134, 5.895, 15.185], [3.976, 3.38, 15.411], [0.395, 0.308, 14.893], [6.248, 5.571, 15.924], [3.779, 0.445, 16.314], [0.995, 3.057, 16.378], [6.052, 2.698, 16.688], [3.095, 5.432, 16.588], [6.896, 0.322, 16.832], [-3.275, 6.301, 18.411], [1.707, 0.96, 18.476], [6.69, 4.293, 18.613], [3.891, 5.745, 20.844], [3.82, 3.397, 18.828], [1.158, 6.124, 18.969], [6.641, 1.169, 19.472], [3.77, 0.307, 19.774], [0.832, 3.12, 19.4], [7.412, 7.018, 21.311]]}}], "notes_on_the_results": {"notes": ["in cells 1, 2 and 3 the two interfaces together are rich in the semiconductor's anions, as the search could choose among a face's endings and add atoms; a real contact with fewer to draw on could have another barrier", "the relaxation of cells 1 and 2 stopped before it had settled, so those values aren't a fully relaxed interface's", "in cell 3 part of the thin contact has sheared or left its crystal's sites, and the interface energy includes what that gained", "in 1 of its 3 cells the two crystals have mixed, so the interface isn't abrupt: the barrier there is that of the mixed layer found, and not of the contact's own crystal and face, and the interface energy includes the heat of that reaction, as far as this thin cell and short search let it go", "the search could add or remove atoms at the chemical potentials given, as if from a reservoir, and the interface energy includes what that gained; had the two crystals been their only source, with pure elements left over or the alloy's proportions shifted, the same cells would give 0.61 J/m², or less if those elements reacted in turn", "the learned potential has this contact's own cell up to 6% from r²SCAN's, so its choice of cells is less sure", "along (001) this ordered alloy is a stack of pure planes, and the search tried only three of each face's four endings, so which parent compound's layer meets the contact, and a surplus of up to a plane, may come from that limit or from only a slight preference"]}, "run_times": ["structure search with the learned potential PET-MAD, 3 runs (104 to 172 atoms): 637 to 837 s each on 16 vCPUs (AMD EPYC).", "r²SCAN relaxation in our DFT code, 3 runs (104 to 172 atoms): 1,284 to 4,487 s each on 16 vCPUs (AMD EPYC, Intel Xeon).", "r²SCAN single point in our DFT code, 2 runs (171 to 172 atoms): 759 to 847 s each on 60 vCPUs (Intel Xeon).", "r²SCAN single point in our DFT code (104 atoms): 1,034 s on 16 vCPUs (Intel Xeon).", "r²SCAN relaxation of the bulk contact, strained and unstrained, in our DFT code, 3 runs (8 atoms): 105 to 414 s each on 4 vCPUs (AMD EPYC, Intel Xeon)."]}